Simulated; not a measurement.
{"formula": "Ni3Ga", "space_group": "Pm-3m", "property": "phonon-limited electrical resistivity", "method": {"name": "An attempt at harmonic phonons and their coupling to each spin's electrons by linear response in PBEsol, without spin–orbit coupling, and then at the Boltzmann equation with the spins held as they came out, whose result our own script scales to the converged plasma energies", "program": "dft"}, "notes": ["Magnons and disorder of the spins are left out. They add to the resistivity and mix the two spins' currents, the more so the nearer the ordering temperature is, which isn't calculated here.", "These numbers are for spins that are held in order, which can itself make directions differ. If the real crystal orders only below 300 K, or not at all, then at 300 K its current isn't polarised, and any disordered moments may scatter more than the phonons do.", "It's in PBEsol since we don't run r²SCAN's linear response on magnets.", "The remaining notes are on the crystal's structure and ground state.", "r²SCAN can give a metal moments that are too large, or that the real one lacks, and can choose the wrong order."], "caution": "Some of these results are doubtful; see the notes after them.", "structure": {"cell": {"a": 3.539}, "sites": [["Ni", "3c", 0, 0.5, 0.5], ["Ga", "1a", 0, 0, 0]], "relaxed_in": "r²SCAN", "starting_structure": "a calculated one from the Materials Project"}, "values": {"resistivity_300K_microohm_cm": null}, "ground_state": {"method": "r²SCAN", "program": "dft", "energy_above_hull_meV_per_atom": 0, "magnetic_order": "ferromagnetic"}, "notes_on_the_results": {"notes": ["No value is given. Its Fermi surface has features that are too fine for the mesh. There were 4 runs, in which the phonons' mesh, the k-points and the Fermi surface's mesh stood for supercells of the following widths. At 12, 37 and 98 Å, the Fermi surface wasn't well resolved. At 12, 37 and 134 Å, the same happened. At 12, 37 and 183 Å, the same happened. At 12, 37 and 245 Å, the same happened. No larger mesh was tried, by our limits on a calculation's memory and time.", "The run's numbers follow all the same. They may be far off.", "The DFT code relaxed the crystal again in PBEsol, starting from the ground state's magnetic order, where its volume is 0.8% smaller. The moments within its atoms' spheres are 26% below the ground state's, and its net moment is 0.77 μB per formula unit, against the ground state's 0.96. Linear response gave its harmonic phonons and their coupling to each spin's electrons, on a mesh that stands for a supercell 12 Å wide.", "With the spins held as they came out, the Boltzmann equation gives a perfect crystal 12.2 μΩ cm from phonons at 300 K. The mean free path, weighted by the current, is 12.2 nm.", "Carriers, in PBEsol: those of the majority spin have a plasma energy of 2.87 eV and 0.20 states per eV per atom, with λ = 0.11 and λ_tr = 0.13. Those of the minority have a plasma energy of 3.23 eV and 0.68 states per eV per atom, with λ = 0.27 and λ_tr = 0.31. λ_tr counts each collision by how much it turns the current.", "By Ziman's formula, each spin's conductivity goes as its plasma energy squared over λ_tr. If only phonons scatter, and no collision flips a spin, the current's spin polarisation is then +29%.", "By Drude's formula, the resistivity is scaled from the plasma energies on the Fermi surface's mesh to the converged ones. On half as many points along each axis of that mesh, it differs by under 1%. For a spin that carries much of the current, the density of states on the mesh for the Fermi surface is 26% below the converged one, so λ is probably about as much too low. These numbers are from the run at 12, 37 and 245 Å."], "on_the_method": {"known_error": "It leaves out magnons and disorder of the spins, and in our tests it gave 0.24 to 0.79 times the measured resistivities of seven magnets that are ordered at 300 K, and Fe's current a polarisation of 21%, against 77% measured in a film (arXiv:2412.20531). Those runs had passed the checks that this one failed."}}, "run_times": {"this_property": ["PBEsol single point (4 atoms, 256 k-points, spin-polarised): 5 s on 4 vCPUs (AMD EPYC).", "PBEsol relaxation, 2 runs (4 atoms, spin-polarised): 9 s (864 k-points, 5 steps) and 18 s (4,394 k-points, 3 steps) on 4 vCPUs (AMD EPYC).", "PBEsol DFPT electron–phonon coupling with its ground state and Boltzmann resistivity (4 atoms, 864 k-points, 32-point q-mesh, 16,384-point fine k- and q-mesh, spin-polarised): 10 min on 16 vCPUs (AMD EPYC).", "PBEsol DFPT electron–phonon coupling with its ground state and Boltzmann resistivity, 3 runs (4 atoms, 864 k-points, 32-point q-mesh, spin-polarised): from 6.3 min (42,592-point fine k- and q-mesh) to 2.9 h (256,000-point fine k- and q-mesh) on 60 vCPUs (Intel Xeon), summing to 3.8 h.", "Together these used 229 vCPU-hours."]}}